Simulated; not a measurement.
{"title": "The resistivity that dilute Br adds to Al", "method": "Plane-wave PAW DFT in our DFT code, at 570 eV with a Fermi–Dirac smearing of 0.1 eV. In a small cell of 64 sites, r²SCAN relaxed each defect from one or more shaken starts with no symmetry, and the lowest end was searched for lower electronic and magnetic states in each functional but LAK, which is run without spin, and only where r²SCAN finds no moment. A moment that gains under 0.01 eV is dropped. That form, and up to two within 0.2 eV of it, were then relaxed with their symmetry held in a large cell of 216 sites at the crystal's own lattice, which chose between them. The resistivity is that of a lone defect in the infinite metal, to all orders in the large cell's self-consistent potential (on 4×4×4 k-points), and is averaged over its equivalent sites and orientations. One at.% is one defect for each 100 of the crystal's atoms. PBEsol, RPBE and LAK take the same structure, scaled to their own volume of the crystal. It's the cold, dilute limit, with no phonons, clusters or Kondo effect, and with no spin–orbit coupling unless that is named.", "our tests": "In our r²SCAN tests on about ten symmetric defects in six good metals, a denser mesh or a smearing of 0.04 eV changed the resistivity by at most 2%, and a cell of half the size by at most 4% (or 5% for one very weak scatterer). On 28 impurities' places, about twice as many fresh starts of the same kinds found nothing lower by more than about 0.01 eV, but other kinds of start often did. The functionals' spread is no bound on the error. Where H, B, C, N, O, F, P, S, Cl or Ar stands for a host atom, it was also searched from farther off that site. That found a lower form or pair at about one site in five, as their records say. Other guests had that search only in a few roomy hosts. About 600 of the searched sites also had a wider search in VASP, which led to a still lower form or pair at about 4% of them, so some of the rest probably have one too.", "lab check": "This method passed its lab check on elemental metals. The main method differed from the measured residual resistivities of 67 solutes and vacancies, in 12 elemental metals, by 30% on average, where our limit for passing is 35%. The 6 vacancies were off by a factor of 1.6 on average (5 too high), and the 12 solutes in cobalt by a factor of 1.6 on average (11 too low). The worst was a magnetic solute, too low by a factor of 4.9 in r²SCAN, but within a quarter in three other functionals. The main method differed from 6 less certain values, among them Ru's only two, by a factor of 2.3 on average. We found no measurement for Rh, Ir or a compound.", "host": {"formula": "Al", "structure": "fcc", "space group": "Fm-3m (225)", "a, b and c in r²SCAN, Å": [3.995, 3.995, 3.995]}, "defects": [{"defect": "Br on the Al site", "the added resistivity in the dilute limit, in µΩ·cm per at.%, as a mean over directions": {"r²SCAN": 4.87, "PBEsol": 4.08, "RPBE": 4.03, "LAK": 5.29}, "the methods' range, as % of their mean": 28, "that resistivity from the small cell, in r²SCAN": {"relaxed": 4.83, "with the host's atoms left on their sites": 4.7}, "the relaxed defect, in r²SCAN": {"nearest atoms' distances from it, Å (and those of their sites in the perfect crystal)": ["12 Al at 2.92 (2.83)"], "largest move of a host atom, Å": 0.1, "swelling of the crystal at a fixed number of sites, Å³, from the stress": 13.8}, "search": {"starts": 1}, "doubts": ["Some of these results are doubtful; see the notes after them."], "notes_on_the_results": {"doubts": ["Its r²SCAN energy of formation is about 0.3 eV lower than in the small cell, and so may not have converged."]}}], "series": ["The resistivity of Br in place of an atom in conductors for wiring", "The resistivity of foreign atoms on the Al site of Al"], "structures, in r²SCAN": {"crystal": {"primitive vectors, Å": [[0.0, 1.9977, 1.9977], [1.9977, 0.0, 1.9977], [1.9977, 1.9977, 0.0]], "atoms, Å": ["Al 0 0 0"], "supercell, in primitive vectors": [[6, 0, 0], [0, 6, 0], [0, 0, 6]]}, "Br on the Al site": {"place in the crystal, Å": [0.0, 0.0, 0.0], "nearest atoms, from there": ["Br 0 0 0", "Al 2.068 2.068 0", "Al -2.068 -2.068 0", "Al 2.068 0 2.068", "Al 0 -2.068 2.068", "Al -2.068 0 -2.068", "Al 0 2.068 -2.068", "Al 0 2.068 2.068", "Al -2.068 0 2.068", "Al -2.068 2.068 0", "Al 0 -2.068 -2.068", "Al 2.068 0 -2.068", "Al 2.068 -2.068 0", "Al 0 0 3.968", "Al 0 3.968 0", "Al -3.968 0 0", "Al 3.968 0 0", "Al 0 -3.968 0", "Al 0 0 -3.968"]}}, "run_times": ["r²SCAN relaxation of the perfect crystal in our DFT code (1 atoms): 3 s on 8 vCPUs (AMD EPYC).", "r²SCAN relaxations from several starts, without symmetry, in our DFT code (64 atoms): 232 s on 16 vCPUs (Intel Xeon).", "r²SCAN search for lower electronic states in our DFT code (64 atoms): 47 s on 16 vCPUs (Intel Xeon).", "PBEsol stresses of the perfect crystal, for its volume, in our DFT code (1 atoms): 5 s on 8 vCPUs (AMD EPYC).", "PBEsol search for lower electronic states in our DFT code (64 atoms): 31 s on 16 vCPUs (AMD EPYC 9R45).", "RPBE stresses of the perfect crystal, for its volume, in our DFT code (1 atoms): 6 s on 8 vCPUs (AMD EPYC).", "RPBE search for lower electronic states in our DFT code (64 atoms): 114 s on 16 vCPUs (Intel Xeon).", "r²SCAN relaxation in our DFT code (216 atoms): 42 s on 16 vCPUs (Intel Xeon 6975P-C).", "r²SCAN residual resistivity in our DFT code, 3 runs (64 to 216 atoms): 31 to 190 s each on 16 vCPUs (AMD EPYC, Intel Xeon 6975P-C).", "PBEsol residual resistivity in our DFT code (216 atoms): 257 s on 16 vCPUs (Intel Xeon).", "RPBE residual resistivity in our DFT code (216 atoms): 176 s on 16 vCPUs (Intel Xeon).", "LAK stresses of the perfect crystal, for its volume, in our DFT code (1 atoms): 6 s on 8 vCPUs (AMD EPYC).", "LAK residual resistivity in our DFT code (216 atoms): 344 s on 16 vCPUs (Intel Xeon 6975P-C).", "r²SCAN single point on the perfect supercell in our DFT code, 2 runs (64 to 216 atoms): 6 to 13 s each on 16 vCPUs (AMD EPYC).", "PBEsol single point on the perfect supercell in our DFT code (216 atoms): 13 s on 16 vCPUs (AMD EPYC).", "RPBE single point on the perfect supercell in our DFT code (216 atoms): 14 s on 16 vCPUs (AMD EPYC).", "r²SCAN stresses of the perfect crystal, for its volume, in our DFT code (1 atoms): 4 s on 8 vCPUs (AMD EPYC)."]}